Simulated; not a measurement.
{"formula": "Sc2(SeO3)2(SeO4)", "space_group": "P2_1/c", "property": "point defect", "of": {"defect": "C on O's site", "site": ["O", "4e", 0.2734, 0.725, 0.8833]}, "method": {"name": "HSE06 supercell at one k-point, with the atoms held where r²SCAN left them after a search in PBEsol, and corrected for its size", "program": "VASP 6.6.1, with our DFT code for the band gap and the permittivities, and pydefect 0.10.1 for the correction", "known_error": "Only two deep acceptors' levels were checked, which were 0.06 and 0.13 eV deeper than measured; it binds localised holes less deeply than our study in r²SCAN, by up to 2 eV in the widest gaps."}, "notes": ["VASP then ran HSE06 on six of the defect's structures and on the perfect cell, with the atoms held. Those are the states that were stable in r²SCAN or might become so, and the hybrid hasn't tested any other charge. The valence-band top is the perfect cell's highest level, moved by r²SCAN's step from its k-point to the true top, and the gap of 5.7 eV is HSE06's by our DFT code.", "The remaining notes are on the crystal's structure and ground state.", "The gap in r²SCAN is typically 20 to 30% too narrow, by our tests."], "caution": "Some of these results are doubtful; see the notes after them.", "structure": {"cell": {"a": 6.555, "b": 10.881, "c": 12.775, "beta": 104.01}, "sites": [["Sc", "4e", 0.1991, 0.1602, 0.409], ["Sc", "4e", 0.2688, 0.7093, 0.5368], ["Se", "4e", 0.1397, 0.6478, 0.7794], ["Se", "4e", 0.2869, 0.1039, 0.0454], ["Se", "4e", 0.3207, 0.5304, 0.1491], ["O", "4e", 0.0701, 0.1954, 0.0011], ["O", "4e", 0.0808, 0.2208, 0.7714], ["O", "4e", 0.0896, 0.5089, 0.815], ["O", "4e", 0.1236, 0.6305, 0.0864], ["O", "4e", 0.2294, 0.5282, 0.4784], ["O", "4e", 0.2734, 0.725, 0.8833], ["O", "4e", 0.2901, 0.6357, 0.6934], ["O", "4e", 0.3121, 0.0743, 0.5531], ["O", "4e", 0.4124, 0.1808, 0.9611], ["O", "4e", 0.4913, 0.1319, 0.3688]], "relaxed_in": "r²SCAN", "starting_structure": "a measured one from the Crystallography Open Database"}, "values": {"stable_charges": null, "transition_levels": null}, "ground_state": {"method": "r²SCAN", "program": "our DFT code", "energy_above_hull_meV_per_atom": 0, "magnetic_order": "none"}, "notes_on_the_results": {"notes": ["Charges from +4 to −2 were calculated, in a supercell of 120 atoms whose images lie 12.7 Å apart. There, at one mean-value k-point, away from Γ, VASP relaxed 28 defect structures with PBEsol, and then, with r²SCAN, the best at each charge that the defect held. A relaxation stops, often at its first step in the second functional, once it is predicted to gain under 4 meV more in the first or 8 meV in the second, and that gain is counted. One that runs out of steps may have up to 50 meV left. The size correction (after Kumagai and Oba) uses a static permittivity of 6.9 to 11.3 by axis. Of three sites it is on the one that is lowest at a charge of −2, by 0.02 and 0.85 eV in PBEsol. Its other charges were started only there, and on another site its levels may differ. Of the ten sites that O has, only three were calculated.", "Its levels in HSE06 aren't settled, since not every run finished soundly.", "Counting from the valence-band top, the study from r²SCAN's energies, in the same gap, has (+4/+2) unsettled at 1.04 eV; (+2/+1) at 1.29 eV; (+1/−1) unsettled at 2.50 eV; (−1/−2) at 3.88 eV. That study's energy at a charge of −1 isn't plain r²SCAN's, whose self-interaction tends to spread a carrier. The trapped hole's energy is taken from its orbital, as calculated in the same structure without that carrier. Not all of that study's levels are settled.", "These further numbers aren't settled. By HSE06's own states, at +4, +2, +1, −1 and −2, (+4/+2) lies 0.99 eV above the valence-band top, (+2/+1) lies 1.49 eV above the valence-band top, (+1/−1) lies 2.76 eV above the valence-band top and (−1/−2) lies 2.14 eV below the conduction-band bottom."]}, "run_times": {"this_property": ["Our DFT code, r²SCAN single point (60 atoms, 16 k-points): 17 s on 16 vCPUs (AMD EPYC).", "Our DFT code, HSE06 single point with band energies (60 atoms, 6 k-points, bands at 4 k-points): 6.6 min on 32 vCPUs (AMD EPYC).", "Our DFT code, r²SCAN single point with band energies (60 atoms, 30 k-points, bands at 4 k-points): 25 s on 16 vCPUs (AMD EPYC).", "Our DFT code, r²SCAN DFPT Γ-point phonons, permittivity and Born charges with their ground state (60 atoms, 16 k-points, further k-points of its own for the field's response): 7.9 min on 16 vCPUs (AMD EPYC).", "pydefect, finite-size charge corrections, 48 runs: 2 to 6 s each on 4 vCPUs, summing to 2.4 min.", "Its runs, timed or not, include those on the perfect crystal, and the semilocal search for the defect's structures."]}}